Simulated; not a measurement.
{"step": "AlHI2* → AlHI* + I*", "face": "NiAl(100)", "about": "Part of a network of reactions for the thermal atomic layer deposition of NiAl on itself. The slab was cut from the crystal at rev-vdW-DF2's lattice (a = 2.881 Å), and is 8.6 Å thick, with its lowest 57% of atoms held and Al outermost. In rev-vdW-DF2 its surface energy is 26% above that of the lowest face that was tried, (110), at chemical potentials midway between those of the film's equilibria with its two neighbouring solids. In rev-vdW-DF2's tests of this slab with Cl, CO and an adatom, a finer k-mesh than the energies' moved an energy of adsorption by up to 0.02 eV (1.4%), a wider cell (where the site was the same) by 0.007 eV (0.4%), and more held layers by 0.03 eV (1.9%), where the percentages are of those energies' mean size.", "method": "Plane-wave PAW DFT in our DFT code. rev-vdW-DF2 made the structures and vibrations, from starts that learned potentials proposed, and r²SCAN+rVV10, optB88-vdW and RPBE are single points on those structures. optB88-vdW is close kin to rev-vdW-DF2, so their agreement shows little, and RPBE has no dispersion, so it binds large fragments too weakly. A star marks what is adsorbed. Each fragment is alone in its cell on a clean face, where a film that grows is crowded and rough. Energies are electronic, with no zero-point energy unless they say so. The slab is Al48Ni36, with its lowest 48 atoms held, in a cell of 1.00 nm² by 27.5 Å, with a dipole correction. Its k-mesh is 2×2 shifted for structures and 3×3 shifted for energies, which are extrapolated from a Gaussian smearing of 0.2 eV. Each energy had a search for lower electronic states. rev-vdW-DF2's also tested for a magnet, and the other methods have spin only where it found one. Wavenumbers are with the slab held still, so by the reduced mass the stretch of a bond to one of its atoms is too low, by up to about half where that atom is much the lighter. Reactants and products are each at their lowest found, and apart, from runs that aren't among those timed here. Free molecules and solids were relaxed in rev-vdW-DF2 too, in cells and meshes of their own, and each method has one cutoff for them and the slab. Atoms count as bonded within 1.22 times the sum of their covalent radii plus 0.1 Å, and hollows of different stacking aren't told apart.", "search": "The learned potential PET-MAD began 18 scans and 40 guesses with the bonds half made, and refined the lowest, which it also tried at 24 other places. Another learned potential climbed from 32 copies of the lowest tops. DFT tried 3 of the lowest paths, and a lower one may exist. Moves between sites and conformers are taken to be faster than the step. One calculator jumped between all these structures, which is the likely cause of any warning on its trajectory's energy.", "known_errors": ["Against 15 barriers of small molecules on Ru, Rh, Ir and NiAl, derived from measurements (three are those of functionals that match molecular beams, one of them RPBE), the mean absolute error was 0.41 eV (46% of the mean size) in rev-vdW-DF2, 0.50 (55%) in r²SCAN+rVV10, 0.35 (39%) in optB88-vdW and 0.16 (18%) in RPBE. On average rev-vdW-DF2 put the 7 from the gas 0.56 eV (77%) too low, the 5 splittings on the surface 0.29 eV (31%) too low and the 3 recombinations 0.28 eV (22%) too high. In rev-vdW-DF2, 29 differences between them of over 0.2 eV (0.87 on average) were 58% off, and 86% had the right sign. So rev-vdW-DF2 missed our pass mark (0.2 eV and 25%, with differences under 50% off and 85% right in sign). RPBE met it. Trends between faces are barely tested. No measured case had a halogen, a precursor or a large ligand, or was on Mo or a silicide.", "In all 26 whole reactions that were checked against tabulated enthalpies (of metal halides, carbonyls and RuO₄), all four methods put the way from the gaseous precursor to the film too far uphill, by a mean 1.6 to 1.9 eV a molecule (47% to 57% of the mean size). Their spread doesn't show this error, and how it's shared among the steps is unknown.", "A random 162 steps were searched again on PET-MAD alone, about three times as hard and from another seed. In rev-vdW-DF2 its top was over 0.1 eV lower (about 14% of a typical barrier) in 24, and that much higher in 11. Only 10 of the lower ones were converged saddles that lead to the products, and those were at most 0.5 eV lower.", "As a test of the program alone, VASP made r²SCAN+rVV10 single points on the same structures for 1099 steps of smaller fragments without spin. Its barriers differed from our DFT code's by a mean 0.004 eV (0.6% of their mean size), and by at most 0.03."], "outcome": "The top is a saddle that was converged on DFT's forces, with a negative curvature along its mode. DFT relaxations from its two sides gave the structures before and after it. Those could stop at 0.05 eV/Å, so either may be a shelf and no true minimum. The Al–I distance is already 3.49 Å in the minimum before this saddle, which is past what counts as a bond. ", "top_above_the_reactants_eV": {"rev-vdW-DF2": 0.0, "r²SCAN+rVV10": 0.01, "optB88-vdW": 0.01, "RPBE": 0.0, "range": "0.01 eV, of values near zero (0.01 eV without RPBE)"}, "top_above_the_free_molecule_eV": {"rev-vdW-DF2": -2.92, "r²SCAN+rVV10": -3.07, "optB88-vdW": -2.96, "RPBE": -1.97, "range": "1.10 eV, 40% of their mean size (0.15 eV without RPBE)", "signs": "agree"}, "reaction_energy_eV": {"rev-vdW-DF2": -0.34, "r²SCAN+rVV10": -0.47, "optB88-vdW": -0.29, "RPBE": -0.59, "range": "0.30 eV, 71% of their mean size (0.18 eV without RPBE)", "signs": "agree"}, "rates": {"about": "By transition-state theory, at kT/h over the highest in free energy of the top and the two sides, with no tunnelling, diffusion or count of equivalent paths. Where two fragments meet, a constant is per site, and is to be multiplied by both coverages. The adsorbate's atoms vibrate harmonically on a rigid slab, with imaginary modes and those under 50 cm⁻¹ raised to that, which understates the entropy of what is loosely bound.", "°C": [200, 300, 400], "forward": {"rev-vdW-DF2_zero_point_change_to_the_top_eV": -0.01, "rev-vdW-DF2_prefactor_over_the_top_at_300_°C_per_s": "2.7e+12", "log10_rate_constant_per_s": {"rev-vdW-DF2": [12.6, 12.6, 12.6], "r²SCAN+rVV10": [12.5, 12.5, 12.5], "optB88-vdW": [12.5, 12.5, 12.5], "RPBE": [12.5, 12.5, 12.5], "range": [0.1, 0.1, 0.1], "range_without_RPBE": [0.1, 0.1, 0.1]}}, "backward": {"rev-vdW-DF2_zero_point_change_to_the_top_eV": -0.03, "rev-vdW-DF2_prefactor_over_the_top_at_300_°C_per_s": "2.6e+12", "log10_rate_constant_per_s": {"rev-vdW-DF2": [9.1, 9.7, 10.1], "r²SCAN+rVV10": [7.5, 8.4, 9.1], "optB88-vdW": [9.4, 10.0, 10.4], "RPBE": [6.3, 7.4, 8.2], "range": [3.1, 2.6, 2.2], "range_without_RPBE": [1.9, 1.6, 1.3]}}, "from_the_gas": {"about": "Of an ideal gas that is trapped at every collision, and then either leaves or takes this step, on 15 sites a nm².", "collisions_per_site_and_s_at_10_Pa": [4800.0, 4400.0, 4000.0], "log10_chance_per_collision": {"rev-vdW-DF2": [0.0, 0.0, 0.0], "r²SCAN+rVV10": [0.0, 0.0, 0.0], "optB88-vdW": [0.0, 0.0, 0.0], "RPBE": [0.0, 0.0, 0.0], "range": [0.0, 0.0, 0.0], "range_without_RPBE": [0.0, 0.0, 0.0]}}}, "in_rev-vdW-DF2": {"apart": {"AlHI2*": "Al to 1 Al; I to 1 Al (×2)", "AlHI*": "Al to 4 Al; H to 1 Al", "I*": "I to 2 Al"}, "along_the_path": {"before": {"eV_against_the_top_on_the_structures_mesh": -0.08, "parting_Al1–I3_Å": 3.49, "bonded": "Al to 2 Al; I to 2 Al; I to 1 Al"}, "top": {"eV_against_the_top_on_the_structures_mesh": 0.0, "parting_Al1–I3_Å": 3.61, "bonded": "Al to 2 Al; I to 1 Al (×2)"}, "after": {"eV_against_the_top_on_the_structures_mesh": -0.1, "parting_Al1–I3_Å": 4.75, "bonded": "Al to 2 Al; I to 2 Al; I to 1 Al"}}, "at_the_top": {"bonds_to_the_slab_Å": {"Al1–Al(s)": [2.62, 2.64], "I3–Al(s)": [2.62], "I4–Al(s)": [2.68]}, "own_bonds_Å": {"Al1–H2": 1.59, "Al1–I4": 2.89}, "bader_charge_e": -1.25, "bader_charges_e": {"Al1": 0.88, "H2": -0.69, "I3": -0.7, "I4": -0.73}, "work_function_eV": {"clean": 4.22, "with_it": 4.72}, "largest_move_of_a_slab_atom_Å": 0.13, "wavenumbers_cm-1": "9 21 25 46 95 119 122 148 243 347 528 1845", "structure_Å": "Al1 0.00 0.00 2.29; H2 0.24 0.22 3.85; I3 2.81 2.25 2.59; I4 -2.31 -1.69 2.66; Al(s) -0.99 1.02 0.09; Al(s) 1.32 -0.68 0.11; Al(s) 2.92 1.75 0.03; Al(s) -2.58 -1.42 0.01"}}, "notes": ["No barrier was sought between the gas and its adsorbed state."], "doubts": ["Some of these results are doubtful; see the notes after them."], "notes_on_the_results": {"doubts": ["On a rigid slab the saddle has no imaginary mode, so its lowest one is left out of the rates."]}, "run_times": ["a search for a fragment's poses with the learned potential PET-MAD (88 atoms): 518 s on 16 vCPUs (Intel Xeon).", "a search for a step's saddles with the learned potential PET-MAD (88 atoms): 483 s on 16 vCPUs (AMD EPYC).", "rev-vdW-DF2 search for a saddle and its ends in our DFT code, with the learned potential PET-MAD choosing the steps, 4 runs (88 atoms): 374 to 1,703 s each on 16 vCPUs (AMD EPYC, Intel Xeon).", "rev-vdW-DF2 relaxation of a slab in our DFT code (84 atoms): 53 s on 16 vCPUs (Intel Xeon).", "rev-vdW-DF2 single point on a slab in our DFT code, with a search for lower electronic states, 3 runs (84 to 88 atoms): 37 to 633 s each on 16 vCPUs (AMD EPYC, Intel Xeon).", "r²SCAN+rVV10 single point on a slab in our DFT code, with a search for lower electronic states, 2 runs (84 to 88 atoms): 123 to 130 s each on 16 vCPUs (AMD EPYC).", "optB88-vdW single point on a slab in our DFT code, with a search for lower electronic states, 2 runs (84 to 88 atoms): 44 to 73 s each on 16 vCPUs (AMD EPYC, Intel Xeon).", "RPBE single point on a slab in our DFT code, with a search for lower electronic states, 2 runs (84 to 88 atoms): 28 to 44 s each on 16 vCPUs (AMD EPYC, Intel Xeon).", "searches for saddles and their ends with a learned potential, and not DFT (88 atoms): 15 s on one shared H100.", "rev-vdW-DF2 force constants of an adsorbate by finite differences in our DFT code (88 atoms): 442 s on 16 vCPUs (Intel Xeon)."]}